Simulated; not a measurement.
{"formula": "Mg2SiO4", "space_group": "Cmc2_1", "property": "point defect", "of": {"defect": "Si on Mg's site", "site": ["Mg", "4a", 0, 0.3613, 0.169]}, "method": {"name": "DD-RSH-CAM supercell at one k-point, with the atoms held where r²SCAN left them after a search in PBEsol, and corrected for its size", "program": "VASP 6.6.1, with our DFT code for the band gap and the permittivities, and pydefect 0.10.1 for the correction"}, "notes": ["Charges from +2 to 0 were calculated, in a supercell of 112 atoms whose images lie 10.9 Å apart. There, at one mean-value k-point, away from Γ, VASP relaxed twelve defect structures with PBEsol, and then, with r²SCAN, the best at each charge that the defect held. A relaxation stops, often at its first step in the second functional, once it is predicted to gain under 4 meV more in the first or 8 meV in the second, and that gain is counted. One that runs out of steps may have up to 50 meV left. The size correction (after Kumagai and Oba) uses a static permittivity of 10.6 to 18.4 by axis. Of two sites it is on the one that is lowest at a charge of +2, by 1.08 eV in PBEsol. Its other charges were started only there, and on another site its levels may differ.", "Only the nearest neighbours are listed, so longer bonds may be left out.", "In our tests on nine oxides of Zn, Cd or main-group metals, DD-RSH-CAM's gap was always wider than the measured one, by 0.7 eV on average. So this gap may be too wide, and levels may lie nearer one edge or both than is given.", "The remaining notes are on the crystal's structure and ground state.", "The gap in r²SCAN is typically 20 to 30% too narrow, by our tests."], "caution": "Some of these results are doubtful; see the notes after them.", "structure": {"cell": {"a": 2.765, "b": 9.376, "c": 9.366}, "sites": [["Mg", "4a", 0, 0.1091, 0], ["Mg", "4a", 0, 0.3613, 0.169], ["Si", "4a", 0, 0.373, 0.8143], ["O", "4a", 0, 0.0061, 0.253], ["O", "4a", 0, 0.2477, 0.361], ["O", "4a", 0, 0.2946, 0.642], ["O", "4a", 0, 0.4548, 0.9776]], "relaxed_in": "r²SCAN", "starting_structure": "a calculated one from the Materials Project"}, "values": {"host_band_gap_eV": 8.7, "stable_charges": [2, 0], "further_charges_may_be_stable": true, "transition_levels": [{"charges": "+2/0", "above_valence_band_eV": 6.55, "below_conduction_band_eV": 2.16}]}, "ground_state": {"method": "r²SCAN", "program": "our DFT code", "energy_above_hull_meV_per_atom": 208, "magnetic_order": "none"}, "notes_on_the_results": {"notes": ["VASP then ran DD-RSH-CAM on three of the defect's structures and on the perfect cell, with the atoms held. Those are the states that were stable in r²SCAN or might become so, and the hybrid hasn't tested any other charge. The valence-band top is the perfect cell's highest level, moved by r²SCAN's step from its k-point to the true top, and the gap of 8.7 eV is DD-RSH-CAM's by our DFT code. DD-RSH-CAM's share of exact exchange falls from 100% at short range to 32% at long range, which is the inverse of the crystal's electronic permittivity, and is half way between at 0.3 Å.", "As the Fermi level rises through the gap, the defect's charge goes from +2 to 0. (+2/0) lies 6.55 eV above the valence-band top and 2.16 eV below the conduction-band bottom. It takes more than one electron at once (negative U), and there the charge +1 lies 0.72 eV higher. No negative state was found to be stable in the gap.", "Counting from the valence-band top, the study from r²SCAN's energies, in HSE06's gap of 6.7 eV, has (+2/0) at 5.35 eV. That puts (+2/0) 1.39 eV below HSE06's conduction-band bottom.", "At a charge of +2, it has 6 O at 1.80 to 1.92 Å, where Mg had 6 O at 2.00 to 2.09 Å. At a charge of 0, it has 3 O at 1.77 to 1.87 Å, where Mg had 6 O at 2.00 to 2.09 Å (of which 3 O are now 2.56 to 2.58 Å away), and lies 0.4 Å off the site.", "At a charge of 0, DD-RSH-CAM leaves a force of 0.9 eV/Å, net of any in the perfect cell, on an atom, so that state might gain up to some tenths of an eV by relaxing.", "No run was made at a negative charge, since the search stops where PBEsol shows no level of the defect's own for more electrons, so such a state isn't ruled out.", "The remaining notes are on the crystal's structure and ground state.", "The crystal lies 208 meV per atom above another structure of this formula, a measured one (COD 9014297) in space group Pnma."], "on_the_method": {"known_error": "This sort of defect wasn't checked systematically, but donors' levels deeper than 0.1 eV were 0.4 eV from measured ones on average, and anion vacancies' 0.2 eV."}}, "run_times": {"this_property": ["Our DFT code, r²SCAN DFPT permittivity and Born charges with their ground state (14 atoms, 80 k-points, further k-points of its own for the field's response): 10 s on 16 vCPUs (AMD EPYC).", "Our DFT code, RPA@r²SCAN dielectric matrix at one q-point with its ground state (14 atoms, 5 k-points, 1,089 empty bands, 150 eV screening cutoff): 13 s on 16 vCPUs (Intel Xeon).", "Our DFT code, DD-RSH-CAM single point (14 atoms, 40 k-points): 19 s on 16 vCPUs (AMD EPYC).", "Our DFT code, DD-RSH-CAM's screened stand-in single point with band energies (14 atoms, 40 k-points, bands at 1 k-point): 23 s on 16 vCPUs (AMD EPYC).", "Our DFT code, r²SCAN single point (14 atoms, 80 k-points): 11 s on 4 vCPUs (AMD EPYC).", "Our DFT code, HSE06 single point with band energies (14 atoms, 40 k-points, bands at 1 k-point): 22 s on 16 vCPUs (AMD EPYC).", "Our DFT code, r²SCAN single point with band energies (14 atoms, 225 k-points, bands at 4 k-points): 17 s on 4 vCPUs (AMD EPYC).", "Our DFT code, r²SCAN DFPT Γ-point phonons, permittivity and Born charges with their ground state (14 atoms, 80 k-points, further k-points of its own for the field's response): 29 s on 16 vCPUs (AMD EPYC).", "pydefect, finite-size charge corrections, 11 runs: 1 to 3 s each on 4 vCPUs (AMD EPYC), summing to 25 s.", "Its runs, timed or not, include those on the perfect crystal, and the semilocal search for the defect's structures."]}}